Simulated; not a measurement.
{"formula": "BaCu2O3", "space_group": "Cmmm", "property": "band gap", "method": {"name": "HSE06, without phonons or spin–orbit coupling", "program": "dft", "known_error": "In our tests on nine magnetic oxides of copper, HSE06's gap was always wider than the measured one, by 1.4 eV on average."}, "notes": ["Whether the gap is direct is judged in the zone of the magnetic cell, which is twice as large as the crystal's primitive cell and folds its bands.", "Excitations within a partly filled d shell can absorb light far below this gap.", "The remaining notes are on the crystal's structure and ground state.", "r²SCAN can choose the wrong magnetic order, or give one to a crystal that really has none."], "values": {"band_gap_eV": 2.88, "gap_type": "indirect", "least_direct_gap_eV": 3.41, "sizes_of_the_largest_moments_within_atomic_spheres_μB": {"Cu": 0.66}}, "structure": {"cell": {"a": 3.969, "b": 11.589, "c": 3.894}, "sites": [["Ba", "2a", 0, 0, 0], ["Cu", "4j", 0, 0.3357, 0.5], ["O", "2c", 0.5, 0, 0.5], ["O", "4j", 0, 0.1736, 0.5]], "relaxed_in": "r²SCAN", "starting_structure": "a calculated one, made by putting other elements into a structure from the Materials Project or the Crystallography Open Database and relaxing it with the learned potential PET-OMat"}, "ground_state": {"method": "r²SCAN", "program": "dft", "energy_above_hull_meV_per_atom": 11, "band_gap_eV": 0.98, "magnetic_order": "antiferromagnetic"}, "run_times": {"this_property": ["HSE06 single point with band energies (12 atoms, 45 k-points, bands at 6 k-points, spin-polarised): 2.0 min on 16 vCPUs (AMD EPYC)."]}}